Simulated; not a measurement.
{"formula": "Rb5K3H8", "space_group": "R-3m", "property": "Bader charges", "method": {"name": "r²SCAN+rVV10, with Bader's analysis of the density", "program": "our DFT code", "known_error": "In our tests on over 100 crystals, our DFT code's and VASP's mean charges of an element differed by 0.01 e in the median, and by about 0.3 e at most, in perchlorates, where our DFT code's match a calculation with all the electrons."}, "notes": ["A Bader charge is not an oxidation state: in a salt it's usually smaller, and in an alloy it also counts how the atoms share the space.", "Our own script averages the atoms' charges, and gives any maximum of the density on a bond between two like atoms of a non-metal or metalloid to those atoms.", "The remaining notes are on the crystal's structure and ground state.", "The gap in r²SCAN+rVV10 is typically 20 to 30% too narrow, by our tests."], "structure": {"cell": {"a": 8.235, "c": 20.221}, "sites": [["Rb", "3a", 0, 0, 0], ["Rb", "3b", 0, 0, 0.5], ["Rb", "9d", 0.5, 0, 0.5], ["K", "9e", 0.5, 0, 0], ["H", "6c", 0, 0, 0.2541], ["H", "18h", 0.1638, 0.8362, 0.5862]], "relaxed_in": "r²SCAN+rVV10", "starting_structure": "a calculated one from the Alexandria database"}, "values": {"mean_charges_e": {"Rb": 0.77, "K": 0.79, "H": -0.77}, "mean_basin_volumes_Å3": {"Rb": 31.2, "K": 24.6, "H": 20.8}}, "ground_state": {"method": "r²SCAN+rVV10", "program": "our DFT code", "energy_above_hull_meV_per_atom": 5, "magnetic_order": "none"}, "run_times": {"this_property": ["Our DFT code, r²SCAN+rVV10 single point with Bader charges (16 atoms, 5×5×5 k-mesh): 24 s on 4 vCPUs (Intel Xeon)."]}}